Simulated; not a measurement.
{"formula": "Cs6VF12", "space_group": "R-3", "property": "magnetic ground state among collinear orders", "method": {"name": "r²SCAN", "program": "dft", "known_error": "On oxides and halides that come out as metals without a U in our tests, it told rightly whether a magnet has a net moment or is an antiferromagnet in 25 of 44, and gave moments to 32 of 38 that have no magnetic order. Its competing phases and elements may have used any of our builds. Put on one zero, their energies agreed within 0.13 meV per atom in nine of ten, but about one magnetic run in fifty ended in another state."}, "notes": ["The moments are spins alone, and a site's is that within a sphere whose radius is about 0.4 of its atom's shortest bond.", "A label such as F2 counts that element's sites, in the structure's order.", "r²SCAN can give a metal moments that are too large, or that the real one lacks, and can choose the wrong order."], "caution": "Some of these results are doubtful; see the notes after them.", "structure": {"cell": {"a": 12.737, "c": 11.474}, "sites": [["Cs", "18f", 0.0258, 0.2317, 0.6502], ["V", "3a", 0, 0, 0], ["F", "18f", 0.0187, 0.1228, 0.9106], ["F", "18f", 0.019, 0.2257, 0.397]], "relaxed_in": "r²SCAN", "starting_structure": "a calculated one from the Alexandria database"}, "values": {"magnetic_order": "ferromagnetic", "kind_of_order_is_decided_in_this_method": false, "net_moment_μB_per_formula_unit": 1.0, "magnetisation_T": 0.022, "site_moments_μB": {"F2": 0.15}, "spin_polarisation_at_fermi_level_percent": -100, "whole_band_gap_of_the_insulating_spin_eV": 1.59, "list_of_orders": [{"order": "parallel spins", "energy_meV_per_magnetic_atom": 0}, {"order": "spins opposed in all of the F2–F2 pairs at 3.64 Å", "energy_meV_per_magnetic_atom": 0.2}, {"order": "spins opposed in 1/3 of the F2–F2 pairs at 3.64 Å (0.2 μB on only 1/3 of the F)", "energy_meV_per_magnetic_atom": 10.6}, {"order": "no moments", "energy_meV_per_magnetic_atom": 19.7}]}, "ground_state": {"method": "r²SCAN", "program": "dft", "energy_above_hull_meV_per_atom": 58}, "notes_on_the_results": {"notes": ["By their coarse meshes of k-points, the list's energies can be several meV off.", "The polarisation is averaged over about 0.1 eV, and is negative since it favours the minority spin.", "The magnetic order is undecided, since the lowest states are too close to rank with confidence. One of them has opposed spins and no net moment, and the values are for another.", "This is the lowest state found from 12 collinear starts. The list's distances and energies, per magnetic atom, are from rougher runs with fewer k-points, on the structure relaxed from parallel spins. With the full k-points, and relaxed only where that promised a gain, the best other state lies 0.2 meV per magnetic atom higher. The atoms that count as magnetic here are half of the F.", "The ground state's Fermi level lies about 0.1 eV below a gap of about 1.0 eV, with 1 hole between them for every 19 atoms. It is a half-metal, with its gap in the majority spin. The crystal's carriers and moments are those of holes in its anions' p bands. A functional without exact exchange spreads such holes too far, and so can a hybrid on the same symmetric structure. A real crystal would probably trap them, on single anions or in bonds between two, and not be a magnetic metal."]}}